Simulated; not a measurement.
{"formula": "TiTaN", "space_group": "P3m1", "property": "electric field gradients and quadrupole couplings", "method": {"name": "r²SCAN", "program": "dft", "known_error": "In our tests on 74 crystals, 83 quadrupole couplings of various elements lay typically 10% from the measured ones, and within 25% four times in five, though small ones can be far off."}, "notes": ["The gradients are for atoms at rest. Vzz is the tensor's principal value of largest size. A coupling is the size of eQVzz/h, for the isotope's tabulated quadrupole moment Q (Stone, IAEA, INDC(NDS)-0833, 2021).", "Spin–orbit coupling is left out, which can move the gradients at and beside Ta. In our tests it moved some heavy elements' by next to nothing, and Bi's in Bi₂Se₃ by over half."], "caution": "Some of these results are doubtful; see the notes after them.", "structure": {"cell": {"a": 3.026, "c": 4.837}, "sites": [["Ti", "1a", 0, 0, 0], ["Ta", "1b", "1/3", "2/3", 0.4926], ["N", "1c", "2/3", "1/3", 0.7601]], "relaxed_in": "r²SCAN", "starting_structure": "a calculated one from the Alexandria database"}, "values": {"sites": {"Ti": {"Vzz_1e21_V_per_m2": -1.58, "asymmetry": 0.0, "isotope": "49Ti", "quadrupole_coupling_size_MHz": 9.42, "highest_NQR_line_MHz": 2.02}, "Ta": {"Vzz_1e21_V_per_m2": -4.41, "asymmetry": 0.0, "isotope": "181Ta", "quadrupole_coupling_size_MHz": 338, "highest_NQR_line_MHz": 72.5}, "N": {"Vzz_1e21_V_per_m2": -0.19, "asymmetry": 0.0, "Vzz_axis": "along c", "isotope": "14N", "quadrupole_coupling_size_MHz": 0.093, "highest_NQR_line_MHz": 0.07}}}, "ground_state": {"method": "r²SCAN", "program": "dft", "energy_above_hull_meV_per_atom": 42, "magnetic_order": "none"}, "notes_on_the_results": {"notes": ["By Löwdin's projections, N's p orbital along the axis of Vzz holds 1.41 electrons, and the two across it 1.41 each on average. These counts move charge from anions to cations, so they compare only between sites with like neighbours, and to about 0.03 electron. In our tests an imbalance of under 0.2 electron followed the gradient poorly.", "At Ti and Ta, a coarser mesh of k-points may change the gradient by up to a quarter, or by 0.04 × 10²¹ V/m² where it is small."]}, "run_times": {"this_property": ["r²SCAN single point with electric field gradients (3 atoms, 28,800 k-points): 21 s on 16 vCPUs (AMD EPYC).", "r²SCAN single point with electric field gradients (3 atoms, 12,393 k-points): 25 s on 4 vCPUs (AMD EPYC).", "r²SCAN single point (3 atoms, 6,776 k-points): 22 s on 4 vCPUs (AMD EPYC).", "Together these used 8.7 vCPU-minutes."]}}